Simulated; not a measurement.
{"formula": "CdSe", "space_group": "R3m", "property": "Seebeck coefficient against doping and temperature", "of": {"carriers": "electrons"}, "method": {"name": "Boltzmann equation at a constant relaxation time, on HSE06's bands with spin–orbit coupling, as our own script fitted them to its levels and r²SCAN's", "program": "The DFT code and BoltzTraP2 26.3.1", "known_error": "In our only tests with gaps over 1 eV in r²SCAN, on three oxides and TiCoSb, whose gaps reach 2.2 eV, it fell short of all 14 measured coefficients, typically by a third. Our checks add no k-points between the lines that a note describes, so a value can occasionally be off by several times what they show, above all where many bands cross near an edge, as in a supercell."}, "notes": ["Each mass is that of one parabolic band with as many electrons and the same conductivity or Seebeck coefficient.", "The values without an axis are for grains of all orientations side by side.", "While one sign of carrier conducts, the coefficient depends on how the relaxation time changes with energy, and not on its length. The second set of values has scattering in proportion to the density of states, which in doped crystals missed measurements by more, nearly always falling short, and sometimes had the wrong sign.", "The highest power factor is sought among the dopings of 10¹⁷ to 10²¹ per cm³ that give the coefficient the carriers' own sign, and leave the Fermi level within 0.5 eV of the gap.", "Doping only moves the Fermi level in the static crystal's bands, which is crude at 10²¹ per cm³. Phonon drag and polarons are left out, and whether the crystal can be so doped or so heated isn't calculated."], "caution": "Some of these results are doubtful; see the notes after them.", "values": {"net_doping_per_cm3": [1e+18, 1e+19, 1e+20, 1e+21], "seebeck_coefficient_microvolt_per_K": {"300 K": [-220, -75, null, null], "600 K": [-309, -135, null, null], "900 K": [-365, -182, -61, null]}, "seebeck_coefficient_with_scattering_by_density_of_states_microvolt_per_K": {"300 K": [-174, -42, null, null], "600 K": [-255, -87, null, null], "900 K": [-306, -125, -18, null]}, "seebeck_coefficient_by_axis_microvolt_per_K": {"a": {"300 K": [-220, -74, null, null], "600 K": [-309, -135, null, null], "900 K": [-365, -182, -61, null]}, "c": {"300 K": [-220, -75, null, null], "600 K": [-309, -135, null, null], "900 K": [-366, -182, -62, null]}}, "conductivity_over_relaxation_time_1e18_per_ohm_m_s": {"300 K": [0.23, 2.1, null, null], "600 K": [0.22, 2.0, null, null], "900 K": [0.2, 1.9, 14, null]}, "conductivity_over_relaxation_time_by_axis_1e18_per_ohm_m_s": {"a": {"300 K": [0.23, 2.1, null, null], "600 K": [0.21, 2.0, null, null], "900 K": [0.2, 1.9, 14, null]}, "c": {"300 K": [0.24, 2.2, null, null], "600 K": [0.22, 2.1, null, null], "900 K": [0.21, 2.0, 15, null]}}, "undoped_seebeck_coefficient_microvolt_per_K": {"900 K": -614}, "undoped_seebeck_coefficient_with_scattering_by_density_of_states_microvolt_per_K": {"900 K": -798}, "undoped_seebeck_coefficient_by_axis_microvolt_per_K": {"a": {"900 K": -605}, "c": {"900 K": -630}}, "undoped_conductivity_over_relaxation_time_1e18_per_ohm_m_s": {"900 K": 0.00067}, "undoped_conductivity_over_relaxation_time_by_axis_1e18_per_ohm_m_s": {"a": {"900 K": 0.00066}, "c": {"900 K": 0.00069}}, "undoped_carriers_of_each_sign_per_cm3": {"900 K": 2900000000000000.0}, "fermi_level_above_the_conduction_band_bottom_eV": {"300 K": [0.01, 0.14, null, null], "600 K": [-0.05, 0.12, null, null], "900 K": [-0.13, 0.08, 0.5, null]}, "conductivity_mass_in_electron_masses": {"300 K": [0.12, 0.13, null, null], "600 K": [0.13, 0.14, null, null], "900 K": [0.14, 0.15, 0.2, null]}, "seebeck_mass_in_electron_masses": {"300 K": [0.11, 0.12, null, null], "600 K": [0.12, 0.12, null, null], "900 K": [0.12, 0.13, 0.15, null]}, "highest_power_factor_over_relaxation_time_1e10_W_per_m_K2_s": {"300 K": 1.3, "600 K": 3.7, "900 K": 6.6}, "doping_at_that_power_factor_per_cm3": {"300 K": 3e+18, "600 K": 1e+19, "900 K": 2e+19}, "seebeck_coefficient_at_that_power_factor_microvolt_per_K": {"300 K": -134, "600 K": -133, "900 K": -136}, "gap_of_these_bands_eV": 1.44}, "structure": {"cell": {"a": 4.315, "c": 31.698}, "sites": [["Cd", "3a", 0, 0, 0], ["Cd", "3a", 0, 0, 0.2222], ["Cd", "3a", 0, 0, 0.4445], ["Se", "3a", 0, 0, 0.0835], ["Se", "3a", 0, 0, 0.3056], ["Se", "3a", 0, 0, 0.5279]], "relaxed_in": "r²SCAN+rVV10", "starting_structure": "a calculated one from the Alexandria database"}, "ground_state": {"method": "r²SCAN+rVV10", "program": "dft", "energy_above_hull_meV_per_atom": 0, "magnetic_order": "none"}, "notes_on_the_results": {"notes": ["The bands are r²SCAN's, corrected by a fit to HSE06's own levels at 36 k-points. Near the edges the fit misses a point that is left out of it by about 2 meV, on average.", "The bands have a gap of 1.44 eV, against a gap of 1.00 eV in r²SCAN with spin–orbit coupling.", "Within 0.3 eV of their bottom, the conduction bands have minima at Γ (one valley).", "The sums count the calculated bands' states within 1.2 eV of the band edges, with BoltzTraP2's limit on the Fermi function's argument (fd._FD_XMAX) set to 60. For the second set, our script finds the mean squared velocity at each energy in bins of 0.005 meV, on up to eight randomly shifted k-meshes.", "BoltzTraP2 interpolated the bands from 373 k-points that symmetry leaves distinct, and misses further points near the edges by about 1 meV. The crystal's lattice planes lie up to 10.6 Å apart, so each k-point near a band edge was put on a line of 16 across the zone, at right angles to those planes. As a check, the sums were repeated with lines of half as many, and with a Fourier series that is smoother from one line to the next, each time with other random shifts. That changes the given tables of Seebeck coefficients and conductivities by 2% or less, with a coefficient's size taken as at least 86 μV/K and at most 500.", "The undoped values hang on the gap, and the coefficient above all on the assumption that electrons and holes have the same relaxation time. At 900 K they hold only for a perfect crystal, since a real one's defects can outnumber so few carriers. At 300 and 600 K so few carriers cross the gap that they aren't given.", "A null Seebeck coefficient at one doping is where the Fermi level would lie over 0.5 eV beyond the gap, which wasn't calculated.", "The remaining notes are on the crystal's structure and ground state.", "At its size, the gap in r²SCAN+rVV10 is typically 20 to 40% too narrow, by our tests, and can be under half the real one."]}, "run_times": {"this_property": ["r²SCAN single point, 2 runs (6 atoms): 6 s (64 k-points) and 13 s (338 k-points) on 4 vCPUs (AMD EPYC).", "r²SCAN single point with band energies, 2 runs (6 atoms, 64 k-points): 6 s (bands at 3 k-points) and 8 s (bands at 48 k-points) on 4 vCPUs (AMD EPYC).", "r²SCAN+SOC single point with band energies, 2 runs (6 atoms, 64 k-points): 14 s (bands at 42 k-points) and 17 s (bands at 52 k-points) on 16 vCPUs (AMD EPYC).", "r²SCAN+SOC single point with band energies, 4 runs (6 atoms, 64 k-points): from 13 s (bands at 3 k-points) to 16 s (bands at 12 k-points) on 4 vCPUs (AMD EPYC), summing to 57 s.", "Gaussian-process model of a hybrid's correction to the bands, 3 runs: 1 s each on 4 vCPUs (AMD EPYC), summing to 3 s.", "HSE06+SOC single point with band energies, 2 runs (6 atoms, 25 k-points, light settings): 1.9 min (bands at 13 k-points) and 2.4 min (bands at 18 k-points) on 16 vCPUs (AMD EPYC).", "r²SCAN+SOC single point with band energies, 3 runs (6 atoms, 64 k-points): from 41 s to 44 s (both of those: bands at 98 k-points) on 16 vCPUs (Intel Xeon), summing to 2.1 min.", "BoltzTraP2, band interpolation and Boltzmann transport, 3 runs (6 atoms, 16 bands): from 52 s (373 irreducible k-points) to 69 s (209 irreducible k-points) on 4 vCPUs (AMD EPYC), summing to 3.1 min.", "BoltzTraP2, band interpolation and search for valleys (6 atoms, 16 bands, 84 irreducible k-points): 18 s on 4 vCPUs (AMD EPYC).", "Together these used 2.2 vCPU-hours."]}}